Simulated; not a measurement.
{"formula": "SrSnO3", "space_group": "Imma", "property": "self-trapping of a carrier as a small polaron", "of": {"carrier": "electron"}, "method": {"name": "r²SCAN supercell at one k-point, searched from several distortions in PBEsol, with the carrier's self-interaction avoided by taking its energy from an orbital of the distorted, neutral cell and its forces from a run with a twentieth of it", "program": "VASP 6.6.1, with our DFT code for the permittivities", "known_error": "In 34 cases in oxides and halides, of which only three were free holes, it agreed with measurement on whether a carrier traps itself."}, "notes": ["A starting distortion around a single atom was calculated for Sn, and for no other element.", "The values leave out spin–orbit coupling.", "The remaining notes are on the crystal's structure and ground state.", "The gap in r²SCAN is typically 20 to 30% too narrow, by our tests."], "caution": "Some of these results are doubtful; see the notes after them.", "structure": {"cell": {"a": 5.717, "b": 8.051, "c": 5.763}, "sites": [["Sr", "4e", 0, 0.25, 0.4927], ["Sn", "4a", 0, 0, 0], ["O", "4e", 0, 0.25, 0.9268], ["O", "8g", 0.25, 0.0402, 0.25]], "relaxed_in": "r²SCAN", "starting_structure": "a calculated one from the Materials Project"}, "values": {"trapping_energy_eV": 0.0}, "ground_state": {"method": "r²SCAN", "program": "our DFT code", "energy_above_hull_meV_per_atom": 0, "magnetic_order": "none"}, "notes_on_the_results": {"notes": ["The perfect crystal gains by a distortion that a defect or a carrier set off in another calculation, so it is probably unstable at 0 K, and these numbers are for the undistorted form.", "The supercell has 60 atoms, and its images lie 9.9 Å apart. In that cell, at one mean-value k-point, away from Γ, VASP relaxed two starting distortions with PBEsol, in which none bound the electron, and then the likeliest of them with r²SCAN. In r²SCAN, at that k-point, the undistorted cell's lowest empty orbital is 58% on Sn and 40% on O, counting only what lies within spheres about the atoms, which would miss much of it if it is s-like.", "No self-trapped electron was found. From the likeliest starting structure it spread too far to count as localised in both functionals, even when the forces that it exerts on the atoms were artificially increased. So the trapping energy is given as 0. A large polaron, wider than the cell, isn't ruled out.", "Another form of this crystal is 4 meV per atom lower, so this one may be unstable to a distortion that this supercell can't hold."]}, "run_times": {"this_property": ["Our DFT code, r²SCAN single point (10 atoms, 4×4×4 k-mesh): 7 s on 4 vCPUs (AMD EPYC).", "Our DFT code, r²SCAN DFPT Γ-point phonons, permittivity and Born charges with their ground state (10 atoms, 5×5×5 k-mesh, further k-points of its own for the field's response): 25 s on 16 vCPUs (AMD EPYC)."]}}